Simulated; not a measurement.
{"property": "migration barrier of a dopant or an impurity", "host": "NiSi2", "host_structure": "fluorite-type", "guest": "C", "defect": "interstitial C", "definition": "The highest point of the lowest path that was found on which the guest can travel without end in at least one direction, counted from the defect's lowest form (a form is a relaxed local minimum). As for diffusion in equilibrium, the path needn't pass through that form, though a guest that starts there has to get out of it first. The guest may take a host atom's site while that atom stays beside it (within 3.3 Å for the lowest form, unless the path has a lower one, and about 4.7 Å on the way). It leaves out the energy to form the defect, and any trapping at others.", "method": "Plane-wave PAW DFT in our DFT code, on the host's r²SCAN lattice, with the supercell fixed and all atoms free. Forms were relaxed from many starts and joined by climbing-image elastic bands, in r²SCAN at 420 eV, in 96 sites with 2×2×2 k-points. In all it took 21 relaxations and 24 bands in r²SCAN. r²SCAN's barrier is from single points on the deciding structures, at 520 eV with 4×4×4 k-points. It has no spin polarisation. There is no zero-point, thermal, spin–orbit or added dispersion term.", "known_errors": "r²SCAN missed 13 measured barriers of H, C, N and O in elemental metals by 0.18 eV on average (at worst 0.60 too high). No compound was checked. The search can miss a lower form or path. A second one, with other random starts and twice the effort, moved 3 of 97 barriers by over 0.1 eV. VASP, on the same structures, came within 0.02 eV of 18 r²SCAN barriers of closed-shell defects in hosts with a gap, on average, and 0.11 at worst.", "migration_barrier_eV": {"r2SCAN": 0.57}, "r2SCAN_barrier_is_for_travel": "in all three dimensions", "directions": {"about": "These are r²SCAN's as relaxed, and those by extent count from form A. Directions and planes are in the conventional cell, and stand for their equivalents, which together may span more dimensions than one path does. All but the lowest had a lighter search, and so are upper bounds.", "r2SCAN_barriers_by_extent_of_travel_eV": {"in all three dimensions": 0.49}}, "path": {"about": "Structures and energies here are r²SCAN's as relaxed, before the final single points, and energies count from form A. A letter stands for all of a form's copies by symmetry, and a hop may be taken either way. Up to five of the lowest forms are listed, with those on the path. Other atoms than those named may lie well off their sites.", "forms": {"A": {"r2SCAN_energy_eV": 0.0, "is": "C between the sites. Nearest to the guest are 3 Si at 1.78 to 1.86 Å and 1 Ni at 1.90 Å."}, "B": {"r2SCAN_energy_eV": 0.18, "is": "C between the sites. Nearest to the guest are 2 Si at 1.83 Å, 1 Ni at 1.89 Å and 2 Si at 2.05 to 2.08 Å."}, "C": {"r2SCAN_energy_eV": 0.48, "is": "C between the sites. Nearest to the guest are 2 Si at 1.76 Å and 2 Ni at 2.11 to 2.12 Å."}, "D": {"r2SCAN_energy_eV": 2.14, "is": "C between the sites. Nearest to the guest are 4 Si at 1.83 to 1.95 Å and 1 Ni at 1.94 Å."}}, "hops": [{"hop": 1, "between": ["A", "C"], "largest_moves": "C by 0.7 Å", "r2SCAN_energies_along_it_eV": [0.0, 0.09, 0.39, 0.48, 0.48], "is_the_highest": true}, {"hop": 2, "between": ["A", "A"], "largest_moves": "C by 1.6 Å", "r2SCAN_energies_along_it_eV": [0.0, 0.08, 0.3, 0.49, 0.3, 0.08, 0.0]}], "a_sequence_of_hops_that_repeats": [1, 1, 2], "at_the_highest_saddle": "Nearest to the guest are 2 Si at 1.76 Å and 2 Ni at 2.07 to 2.17 Å."}, "r2SCAN_as_relaxed_by_sites_in_the_supercell_eV": {"96": 0.49}, "structures": {"about": "The cells are the host's r²SCAN ones. The atoms are those within 4.5 Å of the guest, in Å from it, as r²SCAN relaxed them. The saddle needn't lie beside the lowest form.", "space_group": "Fm-3m (225)", "conventional_cell_ang": [[5.386, 0.0, 0.0], [0.0, 5.386, 0.0], [0.0, 0.0, 5.386]], "supercell_ang": [[0.0, 0.0, 10.772], [10.772, 0.0, 0.0], [0.0, 10.772, 0.0]], "lowest_form": ["C 0.00 0.00 0.00", "Si 0.26 1.24 1.24", "Si 0.08 -1.65 0.84", "Si 0.08 0.84 -1.66", "Ni -1.73 -0.56 -0.56", "Si -0.17 -1.85 -1.85", "Ni 1.44 2.45 -0.37", "Ni 1.44 -0.37 2.45", "Si -2.79 0.91 0.91", "Si 2.75 0.99 0.99", "Si 2.64 -1.74 0.95", "Si 2.64 0.95 -1.74", "Ni 1.28 -3.11 -0.47", "Ni 1.28 -0.46 -3.11", "Si -2.83 -1.79 0.94", "Si -2.83 0.95 -1.79", "Ni -1.42 2.29 2.28", "Si 2.65 -1.76 -1.76", "Si -0.05 0.93 3.69", "Si -0.05 3.70 0.93", "Si -2.86 -1.88 -1.88", "Si -0.02 -1.72 3.62", "Si -0.02 3.62 -1.72", "Ni -1.35 -3.04 2.24", "Ni -1.35 2.25 -3.04", "Ni 4.00 -0.41 -0.41"], "highest_saddle": ["C 0.00 0.00 0.00", "Si -0.35 1.61 0.62", "Si -0.41 -1.63 0.54", "Ni -1.87 -0.04 -0.90", "Ni 1.00 -0.02 1.93", "Si -0.41 1.33 -2.15", "Si -0.43 -1.40 -2.18", "Si 2.31 1.36 0.53", "Si 2.29 -1.40 0.53", "Ni 0.94 2.79 -0.82", "Ni 0.93 -2.82 -0.83", "Si 2.24 1.33 -2.14", "Si 2.25 -1.37 -2.14", "Si -3.14 1.32 0.52", "Si -3.15 -1.37 0.52", "Si -0.42 1.32 3.25", "Si -0.42 -1.36 3.24", "Ni 0.92 -0.03 -3.50", "Ni 3.61 -0.02 -0.81", "Ni -1.80 2.68 1.90", "Ni -1.79 -2.72 1.90", "Si -3.12 1.35 -2.18", "Si -3.13 -1.40 -2.19", "Si -0.44 4.09 0.54", "Si -0.44 -4.13 0.54", "Si 2.30 1.35 3.23", "Si 2.29 -1.39 3.23"]}, "warnings_in_any_run_including_those_set_aside": {"cutoff_below_recommended": "The cutoff of 420 eV is below the recommended 500 eV.", "barrier_in_doubt": "The path is highest at an end point, so it has no barrier, to the accuracy of force_tolerance.", "neb_end_point": "The last end point is at least 0.177 eV higher than another geometry on the same side of the energy maximum, so the barrier from this end point is underestimated."}, "run_times": ["a stretch of the search, which is many r²SCAN relaxations and elastic bands, in our DFT code, 2 runs (97 atoms): 3,629 to 6,350 s each on 16 vCPUs (AMD EPYC).", "r²SCAN single point, at the higher cutoff and on the finer mesh, in our DFT code, 4 runs (97 atoms): 215 to 230 s each on 16 vCPUs (AMD EPYC)."]}